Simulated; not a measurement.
{"formula": "Na2CuHgF6", "space_group": "P2_1/c", "property": "Bader charges", "method": {"name": "r²SCAN+U (U = 3 eV on Cu), with Bader's analysis of the density", "program": "our DFT code", "known_error": "In our tests on over 100 crystals, our DFT code's and VASP's mean charges of an element differed by 0.01 e in the median, and by about 0.3 e at most, in perchlorates, where our DFT code's match a calculation with all the electrons."}, "notes": ["A Bader charge is not an oxidation state: in a salt it's usually smaller, and in an alloy it also counts how the atoms share the space.", "Our own script averages the atoms' charges, and gives any maximum of the density on a bond between two like atoms of a non-metal or metalloid to those atoms.", "The values leave out spin–orbit coupling.", "The remaining notes are on the crystal's structure and ground state.", "In our tests on five chlorides and bromides, the gap in r²SCAN with a U was up to 1.5 eV too narrow. We have tested no fluoride, whose gap may be several eV too narrow.", "r²SCAN+U can choose the wrong magnetic order, or give one to a crystal that really has none."], "caution": "The crystal's structure or ground state is in some doubt; see the notes after the results.", "structure": {"cell": {"a": 5.661, "b": 5.724, "c": 9.574, "beta": 120.61}, "sites": [["Na", "4e", 0.202, 0.066, 0.7271], ["Cu", "2a", 0, 0, 0], ["Hg", "2d", 0.5, 0, 0.5], ["F", "4e", 0.0942, 0.2122, 0.4406], ["F", "4e", 0.1828, 0.6705, 0.4111], ["F", "4e", 0.4055, 0.0741, 0.2585]], "relaxed_in": "r²SCAN+U (U = 3 eV on Cu)", "starting_structure": "a calculated one from the Alexandria database"}, "values": {"mean_charges_e": {"Na": 0.91, "Cu": 1.41, "Hg": 1.3, "F": -0.76}, "mean_basin_volumes_Å3": {"Na": 8.3, "Cu": 9.5, "Hg": 18.8, "F": 14.8}}, "ground_state": {"method": "r²SCAN+U", "program": "our DFT code", "energy_above_hull_meV_per_atom": 29, "magnetic_order": "antiferromagnetic", "kind_of_order_is_decided_in_this_method": false}, "notes_on_the_results": {"notes": ["The remaining notes are on the crystal's structure and ground state.", "The magnetic order is undecided, since the lowest states are too close to rank with confidence."]}, "run_times": {"this_property": ["Our DFT code, r²SCAN+U single point with Bader charges (40 atoms, 80 k-points, spin-polarised): 2.1 min on 16 vCPUs (Intel Xeon)."]}}